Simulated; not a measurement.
{"material": "amorphous SiO₂/largely crystalline HfO₂ with an oxide layer of 50% Li and 50% Sn, at 3.6×10¹⁴ cations/cm²", "family": "thinner and thicker dipole layers between amorphous silica and largely crystalline hafnia", "design": {"dopant": "Sn", "codopant": "Li", "share": 50, "cations": 4}, "added_cations_1e14_per_cm2": {"Li": 1.81, "Sn": 1.81}, "method": "Learned potentials made this structure. NEP89 quenched the two films, and PET-MAD relaxed them, and then, with every mass set to 25 u, melted the middle of the stack at 5000 K, held it at 3200 K for 4.5 ps, cooled it to 1400 K in 9 ps and then to 100 K, and relaxed it. r²SCAN at 500 eV (PAW, Γ point, dipole correction) then relaxed it for up to 12 steps, towards 0.12 eV/Å. Atoms tagged 0 stayed where the potentials put them, and those tagged 2 moved as one body. The undoped stacks' and crystalline oxides' values were calculated beforehand in the DFT code, with the same PAW files. A threshold shift is the vacuum step of a blank, which is the same stack with a layer of HfO₂, less this stack's. The blank's layer has as many cations as this one. What HSE06 adds to the blank is taken from a blank with eight. No cell was tested for whether bonds still join the silica to the hafnia.", "check_against_measurements": "At this dose the method failed its check. With La, Al and Y, mean shifts from the blank were 0.165 V off, where predicting no shift gives 0.166, though the three came out in the measured order. From the stack with no layer, which wasn't the check's zero, they were 0.05 V off. The measured values were interpolated or scaled from other doses, and the other elements and quantities are unchecked at this one. No measured shift was compared for Li. No measured shift was compared for Sn.", "limits": "There is no silicon channel, gate metal or fixed charge, and the layer was put at the interface by hand. The potentials have no explicit long-range electrostatics. PET-MAD's energies favour large dipoles more than r²SCAN's do, so it probably exaggerates differences between layers. The slab's free faces can set its gap. The melt's height is fixed by an assumed volume for each oxide, which the added thickness mostly repeats.", "note": "This is one small glass. Its step scatters from glass to glass by 0.6 to 1.2 V, depending on the layer, so only the mean of many is a prediction. A state's shares are as the DFT code divides it among the atoms, and another division would give other shares.", "zero_of_the_shifts": "The blank only adds HfO₂ to HfO₂, which should shift nothing, yet its vacuum step lies 0.21 ± 0.05 V from that of the stack with no layer, for an unknown cause. So the zero of these shifts is unsure by about that much, and those from the blank were mostly more negative than the measured ones.", "threshold_shift_of_all_cells_V": {"mean": -0.306, "standard_error": 0.077, "cells": 124, "mean_from_the_stack_with_no_layer": -0.094}, "left_out_of_the_mean_because": "the gap was under 0.2 eV", "r2SCAN": {"vacuum_step_hafnia_less_silica_eV": -1.401, "slab_gap_eV": 0.01, "highest_filled_state_shares": {"Si": 0.02, "O": 0.79, "Hf": 0.02, "Li": 0.0, "Sn": 0.17}, "lowest_empty_state_shares": {"Si": 0.02, "O": 0.86, "Hf": 0.02, "Li": 0.0, "Sn": 0.09}, "threshold_shift_V": -0.158, "largest_force_left_eV_per_angstrom": 0.118, "dopants": {"Li": {"effective_coordination_number": 2.96, "oxygen_bond_angstrom": 1.94, "share_of_its_oxygens_on_Si": 0.17, "share_of_its_oxygens_on_Hf": 1.0}, "Sn": {"effective_coordination_number": 3.91, "oxygen_bond_angstrom": 2.029, "share_of_its_oxygens_on_Si": 0.22, "share_of_its_oxygens_on_Hf": 0.78}}, "Si_O_Si_bridges": 43, "oxygens_on_one_Si": 11, "O_O_bonds": 0}, "structure_from_the_learned_potentials": {"cell_angstrom": [10.5, 10.5, 27.0], "elements": "Si O Si O Si O Si Si O O O Si O Si O O O Si O O O O Si O Si O O O O Si O O O O O O Si Si Si Si Si O O O O O Si O O O O O O O O O Si O O O Si Si O O O Si O Si O O Si Si O O Hf Hf O O Hf O Hf O O O O Hf Hf O Hf O Hf O O Hf O O O O O Hf O Hf O O O O Hf O O O O Hf O O Hf O O Hf Hf O O Hf O Hf Hf O Hf O O O Hf O O O Hf O O O O O O Hf Hf O O O Li Sn O Sn O O Li", "tags": "010100001111110111111101100110010010111010000111100000100001010011010010121221122121122112221112211121211111221211112211122212121221221222121222111111111", "positions_angstrom": [[3.743, 9.258, 7.112], [5.193, 3.523, 10.648], [0.996, 9.025, 6.27], [4.279, 1.063, 10.66], [5.669, 6.847, 7.278], [3.729, 0.395, 7.325], [1.188, 6.043, 5.951], [9.689, 3.949, 5.719], [8.105, 9.549, 12.617], [2.093, 9.02, 12.948], [9.182, 2.996, 16.462], [8.765, 1.563, 9.321], [1.575, 7.291, 9.958], [0.871, 3.147, 10.433], [6.398, 7.084, 8.703], [6.052, 3.284, 17.059], [5.056, 9.291, 11.942], [6.816, 3.752, 10.868], [0.39, 4.55, 9.71], [8.519, 0.342, 10.415], [10.28, 2.062, 10.067], [2.516, 2.957, 10.066], [3.985, 4.706, 6.072], [8.983, 1.609, 12.744], [0.073, 1.931, 12.935], [5.349, 4.508, 5.146], [6.988, 3.467, 6.98], [7.916, 2.888, 10.077], [0.882, 0.621, 12.429], [10.188, 5.199, 8.385], [9.614, 4.097, 7.347], [10.332, 8.745, 11.612], [8.946, 6.193, 8.67], [3.477, 3.138, 6.311], [4.461, 8.529, 14.383], [4.702, 2.614, 8.392], [4.985, 0.415, 11.988], [8.864, 8.24, 12.017], [4.124, 2.52, 9.944], [4.295, 1.884, 7.008], [7.038, 3.557, 14.077], [2.595, 9.152, 5.963], [4.532, 5.652, 7.323], [8.241, 4.316, 5.014], [0.747, 9.041, 7.881], [0.739, 3.202, 12.088], [4.955, 7.942, 12.891], [8.116, 7.688, 10.677], [9.029, 7.132, 13.169], [8.18, 1.117, 5.976], [0.695, 7.567, 5.604], [9.844, 1.242, 7.985], [0.072, 10.287, 5.782], [0.232, 5.026, 5.133], [1.722, 9.852, 10.302], [2.716, 5.594, 5.547], [6.854, 4.629, 5.829], [5.634, 1.477, 6.196], [7.288, 1.22, 8.387], [6.945, 3.655, 12.475], [9.772, 1.103, 6.334], [8.039, 0.525, 11.944], [5.046, 8.304, 6.775], [3.22, 8.6, 8.505], [7.098, 5.296, 10.445], [7.662, 6.559, 9.63], [6.85, 6.189, 6.338], [1.716, 8.685, 9.172], [0.929, 5.877, 7.562], [10.278, 2.436, 5.536], [1.13, 9.652, 11.808], [7.044, 1.832, 6.891], [6.489, 1.001, 12.06], [3.03, 3.146, 19.973], [7.882, 3.106, 17.952], [1.781, 6.637, 21.56], [5.884, 4.892, 21.983], [4.174, 10.216, 16.241], [2.786, 10.219, 17.767], [0.635, 4.888, 21.986], [1.782, 3.14, 21.56], [3.816, 2.582, 16.019], [8.279, 3.139, 19.974], [1.304, 3.373, 16.602], [4.23, 8.527, 18.302], [9.693, 8.388, 20.455], [7.031, 3.14, 21.56], [9.499, 4.874, 18.307], [5.602, 1.426, 16.338], [0.637, 8.388, 21.98], [4.444, 8.392, 20.455], [5.558, 10.141, 20.17], [8.427, 4.407, 14.417], [2.944, 2.955, 17.762], [6.658, 2.152, 14.762], [0.636, 1.39, 21.982], [8.278, 6.643, 19.973], [9.42, 1.396, 18.38], [1.605, 1.337, 18.046], [7.706, 6.32, 14.372], [3.078, 4.893, 21.932], [2.749, 6.834, 17.86], [0.307, 6.636, 20.17], [1.296, 5.929, 16.965], [3.934, 4.82, 18.189], [9.123, 6.472, 16.071], [8.133, 10.138, 17.759], [1.721, 8.54, 17.726], [0.309, 3.14, 20.169], [3.028, 10.139, 19.972], [6.89, 8.406, 18.052], [9.694, 4.888, 20.456], [6.687, 10.09, 16.187], [4.121, 6.747, 16.436], [3.04, 10.021, 14.356], [9.436, 8.352, 18.338], [8.328, 1.393, 21.931], [1.78, 10.138, 21.557], [5.428, 8.523, 16.557], [1.735, 0.073, 15.819], [6.942, 1.293, 17.969], [9.694, 1.39, 20.456], [5.886, 1.39, 21.985], [7.03, 6.641, 21.558], [5.468, 5.172, 16.597], [3.078, 8.39, 21.93], [10.267, 4.775, 16.469], [3.078, 1.392, 21.925], [6.01, 4.74, 14.69], [8.325, 4.891, 21.928], [4.444, 4.891, 20.456], [6.988, 5.214, 17.971], [8.329, 8.391, 21.932], [8.278, 10.142, 19.974], [0.158, 1.422, 16.501], [5.558, 3.14, 20.171], [3.029, 6.64, 19.973], [5.887, 8.393, 21.982], [4.205, 1.365, 18.321], [0.305, 10.139, 20.17], [6.348, 7.21, 13.199], [4.446, 1.39, 20.454], [7.032, 10.14, 21.561], [5.557, 6.642, 20.168], [4.082, 0.826, 13.309], [0.451, 2.148, 14.491], [0.085, 8.639, 16.806], [3.258, 6.2, 10.404], [6.611, 6.904, 16.022], [8.157, 6.833, 17.869], [3.912, 6.952, 12.164], [9.547, 10.265, 16.371], [2.266, 2.859, 14.896]]}, "structure_after_r2SCAN": {"cell_angstrom": [10.5, 10.5, 27.0], "elements": "Si O Si O Si O Si Si O O O Si O Si O O O Si O O O O Si O Si O O O O Si O O O O O O Si Si Si Si Si O O O O O Si O O O O O O O O O Si O O O Si Si O O O Si O Si O O Si Si O O Hf Hf O O Hf O Hf O O O O Hf Hf O Hf O Hf O O Hf O O O O O Hf O Hf O O O O Hf O O O O Hf O O Hf O O Hf Hf O O Hf O Hf Hf O Hf O O O Hf O O O Hf O O O O O O Hf Hf O O O Li Sn O Sn O O Li", "tags": "010100001111110111111101100110010010111010000111100000100001010011010010121221122121122112221112211121211111221211112211122212121221221222121222111111111", "positions_angstrom": [[3.743, 9.258, 7.112], [5.23, 3.592, 10.605], [0.996, 9.025, 6.27], [4.267, 1.125, 10.591], [5.669, 6.847, 7.278], [3.729, 0.395, 7.325], [1.188, 6.043, 5.951], [9.689, 3.949, 5.719], [8.113, 9.582, 12.593], [2.109, 9.001, 12.811], [9.069, 3.086, 16.294], [8.783, 1.586, 9.298], [1.59, 7.337, 9.975], [0.91, 3.214, 10.399], [6.398, 7.084, 8.703], [5.901, 3.404, 16.864], [5.043, 9.338, 11.748], [6.861, 3.803, 10.794], [0.402, 4.608, 9.717], [8.558, 0.381, 10.386], [10.341, 2.101, 9.997], [2.55, 3.081, 10.051], [3.985, 4.706, 6.072], [9.001, 1.634, 12.663], [0.074, 1.977, 12.872], [5.349, 4.508, 5.146], [6.988, 3.467, 6.98], [7.953, 2.943, 9.959], [0.948, 0.667, 12.446], [10.188, 5.199, 8.385], [9.614, 4.097, 7.347], [10.309, 8.851, 11.496], [8.946, 6.193, 8.67], [3.477, 3.138, 6.311], [4.442, 8.624, 14.198], [4.702, 2.614, 8.392], [4.992, 0.456, 11.886], [8.864, 8.295, 11.932], [4.141, 2.59, 9.925], [4.295, 1.884, 7.008], [7.106, 3.613, 13.978], [2.595, 9.152, 5.963], [4.532, 5.652, 7.323], [8.241, 4.316, 5.014], [0.747, 9.041, 7.881], [0.733, 3.243, 12.031], [4.965, 8.028, 12.743], [8.106, 7.798, 10.584], [9.056, 7.138, 13.018], [8.18, 1.117, 5.976], [0.695, 7.567, 5.604], [9.844, 1.242, 7.985], [0.072, 10.287, 5.782], [0.232, 5.026, 5.133], [1.721, 9.933, 10.244], [2.716, 5.594, 5.547], [6.854, 4.629, 5.829], [5.634, 1.477, 6.196], [7.288, 1.22, 8.387], [7.064, 3.64, 12.374], [9.772, 1.103, 6.334], [8.043, 0.543, 11.905], [5.046, 8.304, 6.775], [3.22, 8.6, 8.505], [7.144, 5.351, 10.447], [7.679, 6.605, 9.607], [6.85, 6.189, 6.338], [1.714, 8.737, 9.158], [0.929, 5.877, 7.562], [10.278, 2.436, 5.536], [1.127, 9.707, 11.748], [7.044, 1.832, 6.891], [6.498, 1.029, 11.963], [2.936, 3.267, 19.742], [7.734, 3.282, 17.752], [1.687, 6.759, 21.328], [5.79, 5.013, 21.752], [4.073, 10.306, 16.03], [2.694, 10.292, 17.58], [0.54, 5.01, 21.754], [1.687, 3.261, 21.328], [3.7, 2.701, 15.782], [8.185, 3.26, 19.742], [1.196, 3.518, 16.478], [4.123, 8.624, 18.07], [9.599, 8.509, 20.224], [6.937, 3.262, 21.329], [9.386, 5.02, 18.059], [5.489, 1.53, 16.167], [0.543, 8.51, 21.748], [4.349, 8.513, 20.224], [5.464, 10.263, 19.938], [8.499, 4.478, 14.3], [2.861, 3.072, 17.557], [6.677, 2.232, 14.653], [0.542, 1.512, 21.751], [8.184, 6.764, 19.742], [9.362, 1.479, 18.141], [1.535, 1.436, 17.858], [7.677, 6.396, 14.218], [2.983, 5.015, 21.7], [2.638, 6.92, 17.623], [0.213, 6.758, 19.938], [1.193, 6.061, 16.654], [3.825, 4.946, 17.942], [9.025, 6.624, 15.867], [8.035, 10.24, 17.534], [1.615, 8.629, 17.503], [0.215, 3.262, 19.938], [2.934, 10.261, 19.74], [6.797, 8.5, 17.827], [9.6, 5.009, 20.225], [6.579, 10.205, 15.995], [4.007, 6.855, 16.189], [2.968, 10.112, 14.213], [9.341, 8.484, 18.094], [8.234, 1.515, 21.7], [1.686, 10.26, 21.325], [5.334, 8.614, 16.345], [1.629, 0.152, 15.634], [6.872, 1.427, 17.766], [9.6, 1.512, 20.224], [5.792, 1.511, 21.754], [6.936, 6.762, 21.327], [5.353, 5.285, 16.371], [2.984, 8.512, 21.699], [10.157, 4.883, 16.221], [2.984, 1.513, 21.693], [6.069, 4.82, 14.494], [8.231, 5.013, 21.697], [4.349, 5.013, 20.225], [6.878, 5.341, 17.723], [8.235, 8.512, 21.7], [8.184, 10.263, 19.743], [0.076, 1.504, 16.356], [5.463, 3.262, 19.94], [2.934, 6.762, 19.742], [5.792, 8.514, 21.751], [4.137, 1.47, 18.07], [0.211, 10.26, 19.938], [6.352, 7.283, 12.987], [4.352, 1.512, 20.222], [6.938, 10.262, 21.329], [5.463, 6.764, 19.937], [4.1, 0.864, 13.2], [0.401, 2.296, 14.403], [-0.02, 8.715, 16.539], [3.33, 6.367, 10.268], [6.497, 7.009, 15.784], [8.078, 6.943, 17.67], [3.894, 6.999, 12.049], [9.449, 10.365, 16.134], [2.148, 3.058, 14.768]]}, "run_times": ["melt and quench of 2 cells with the learned potential PET-MAD, 64 runs (153 atoms): 2,410 to 6,810 s each on 4 vCPUs (AMD EPYC, Intel Xeon).", "r²SCAN relaxation, 128 runs (153 atoms): 100 to 807 s each on 16 vCPUs (AMD EPYC, Intel Xeon).", "HSE06 single point, 4 runs (153 atoms): 536 to 932 s each on 16 vCPUs (AMD EPYC, Intel Xeon)."]}